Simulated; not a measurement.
{"formula": "AgFeOSe", "space_group": "P4/nmm", "property": "lattice thermal conductivity", "of": {"temperature_K": 300}, "method": {"name": "harmonic phonons by finite displacements in r²SCAN", "program": "Our DFT code for the forces and phonopy 4.13 for the interpolation, with our own scripts for the force constants and sums", "known_error": "In our tests of r²SCAN, 11 of 136 crystals with a measured structure had an imaginary mode, and in 7 crystals whose lowest mode was at 20i to 73i cm⁻¹, VASP's lay within 9 cm⁻¹ of it."}, "notes": ["Its magnetic state has less symmetry than its space group, as has any distortion that comes with it, which can split modes, and where it makes two kinds of one named point, the softer is listed.", "The electrons are smeared by 0.15 eV, which weakens any anomaly that comes from the Fermi surface.", "The k-points can move a metal's low modes far: in our tests a denser mesh raised one by half in one metal, and made a large imaginary one real in another.", "The remaining notes are on the crystal's structure and ground state.", "r²SCAN can choose the wrong magnetic order, or give one to a crystal that really has none."], "caution": "The crystal's structure or ground state is in some doubt; see the notes after the results.", "values": {"conductivity_W_per_m_K": null}, "structure": {"origin_choice": 2, "cell": {"a": 3.813, "c": 9.371}, "sites": [["Ag", "2c", 0.25, 0.25, 0.3593], ["Fe", "2c", 0.25, 0.25, 0.9295], ["O", "2a", 0.75, 0.25, 0], ["Se", "2c", 0.25, 0.25, 0.6772]], "relaxed_in": "r²SCAN", "starting_structure": "a calculated one from the Open Quantum Materials Database"}, "ground_state": {"method": "r²SCAN", "program": "our DFT code", "energy_above_hull_meV_per_atom": 63, "magnetic_order": "antiferromagnetic"}, "notes_on_the_results": {"notes": ["No conductivity was calculated, since the Boltzmann equation needs every phonon to be real.", "There are imaginary modes at 1 of the 6 wavevectors that were calculated. The lowest calculated mode is 9i cm⁻¹ at Z. It has 50% of its kinetic energy on Ag, 33% on Se and 13% on Fe, and moves the atoms mostly perpendicular to c. So in r²SCAN the crystal would distort at 0 K, but that functional can invent such a mode in a magnetic metal. In our test it gave a stable ferromagnet (hcp Co) a mode of about 250i cm⁻¹ in two codes, where PBEsol has a real one at 266 cm⁻¹. The interpolation between the waves goes down to 44i cm⁻¹, which may be its own error.", "The remaining notes are on the crystal's structure and ground state.", "The crystal's relaxation began in space group Aem2 with 8 atoms in the primitive cell, and ended within 0.03 Å of the higher symmetry of space group P4/nmm.", "Without a U, the gap in r²SCAN of a compound with moments on an open d shell can be several times too narrow."]}, "run_times": {"this_property": ["Our DFT code, r²SCAN single point, 38 runs (spin-polarised): from 32 s (16 atoms, 384 k-points) to 7.6 min (32 atoms, 384 k-points) on 16 vCPUs, summing to 86 min.", "phonopy, phonon spectrum and thermal properties from given force constants (8 atoms): 2 s on 4 vCPUs (AMD EPYC).", "phonopy, phonon density of states from given force constants (8 atoms): 1 s on 4 vCPUs (AMD EPYC).", "Together these used 23 vCPU-hours."]}}